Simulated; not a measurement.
{"material": "amorphous SiO₂/largely crystalline HfO₂ with an oxide layer of 50% Tb and 50% Ti", "family": "dipole layers between amorphous silica and largely crystalline hafnia", "design": {"dopant": "Tb", "codopant": "Ti", "share": 50}, "added_cations_1e14_per_cm2": {"Tb": 3.63, "Ti": 3.63}, "method": "Learned potentials made this structure. NEP89 quenched the two films, and PET-MAD relaxed them, and then, with every mass set to 25 u, melted the middle of the stack at 5000 K, held it at 3200 K for 4.5 ps, cooled it to 1400 K in 9 ps and then to 100 K, and relaxed it. r²SCAN in our DFT code at 500 eV (PAW, Γ point, dipole correction) then relaxed it for up to 12 steps, towards 0.12 eV/Å. Atoms tagged 0 stayed where the potentials put them, and those tagged 2 moved as one body. The undoped stacks' and crystalline oxides' values were calculated beforehand in our DFT code, with the same PAW files. A threshold shift is the vacuum step of a blank, which is the same stack with a layer of HfO₂, less this stack's. The learned potential is poor for open 4f shells, so it melted Y in place of Tb, and only the DFT relaxation tells the two apart. There Tb is trivalent, with its 4f electrons held in the core, so their levels are left out of the gap.", "check_against_measurements": "This method missed its check: for six elements, differences between mean shifts were 0.32 V off, where 0.25 was allowed and predicting no change gives 0.44. That supports a large change's direction, and not its size. The other quantities are unchecked. No measured shift was compared for Tb. Measured with Ti alone, in other stacks: about +0.25 V for 1 nm of its oxide (Maeng et al., Applied Physics Letters 96, 082905, 2010).", "limits": "There is no silicon channel, gate metal or fixed charge, and the layer was put at the interface by hand. The potentials have no explicit long-range electrostatics. PET-MAD's energies favour large dipoles more than r²SCAN's do, so it probably exaggerates differences between layers. The slab's free faces can set its gap. The melt's height is fixed by an assumed volume for each oxide, which the added thickness mostly repeats.", "note": "This is one small glass. Its step scatters from glass to glass by 0.6 to 1.2 V, depending on the layer, so only the mean of many is a prediction. A state's shares are as our DFT code divides it among the atoms, and another division would give other shares.", "caution": "Some of these results are doubtful; see the notes after them.", "zero_of_the_shifts": "The blank only adds HfO₂ to HfO₂, which should shift nothing, yet its vacuum step lies 0.26 ± 0.05 V from that of the stack with no layer, for an unknown cause. So the zero of these shifts is unsure by about that much, and those from the blank were mostly more negative than the measured ones. This layer's mean shift is negative from the blank and positive from the stack with no layer, so the calculation doesn't show which way it moves a threshold.", "threshold_shift_of_all_cells_V": {"mean": -0.234, "standard_error": 0.068, "cells": 128, "mean_from_the_stack_with_no_layer": 0.031}, "r2SCAN": {"vacuum_step_hafnia_less_silica_eV": -1.028, "slab_gap_eV": 3.573, "highest_filled_state_shares": {"Si": 0.01, "O": 0.95, "Hf": 0.04, "Ti": 0.0, "Tb": 0.01}, "lowest_empty_state_shares": {"Si": 0.0, "O": 0.21, "Hf": 0.02, "Ti": 0.75, "Tb": 0.01}, "threshold_shift_V": -0.838, "largest_force_left_eV_per_angstrom": 0.099, "dopants": {"Tb": {"effective_coordination_number": 5.73, "oxygen_bond_angstrom": 2.325, "share_of_its_oxygens_on_Si": 0.39, "share_of_its_oxygens_on_Hf": 0.39}, "Ti": {"effective_coordination_number": 4.28, "oxygen_bond_angstrom": 1.874, "share_of_its_oxygens_on_Si": 0.29, "share_of_its_oxygens_on_Hf": 0.29}}, "Si_O_Si_bridges": 43, "oxygens_on_one_Si": 10, "O_O_bonds": 0}, "structure_from_the_learned_potentials": {"cell_angstrom": [10.5, 10.5, 29.0], "elements": "Si O O O O Si O Si O O O O O O O O Si O O O O Si Si O Si Si Si Si O O O O O O O O O Si O O O Si Si O O O Si O Si Si Si Si O O Si O O O O O O O Si Si O O Si Si O Si O O O O O O O Hf O O O O O O Hf Hf Hf Hf Hf Hf Hf O O Hf Hf Hf Hf Hf Hf Hf Hf Hf Hf O O O O O Hf O O O Hf O O Hf O O O O O O O O O O O O O Hf O O Hf O O O O O Hf O O O O O O O O O O O O O O Ti O Tb Tb O Ti Ti O O O Tb Ti Tb", "tags": "0000011001100101111111111000100010000001101111100111010010010100111111102211121211121211122221211111122122122111212211122212221222112222111221121111111111111111111111", "positions_angstrom": [[9.438, 1.567, 7.398], [3.667, 6.087, 7.557], [10.252, 8.343, 5.777], [7.912, 2.169, 7.551], [0.241, 3.894, 8.679], [10.166, 9.199, 11.84], [9.864, 4.096, 15.284], [0.986, 3.529, 7.306], [6.335, 0.138, 7.312], [6.768, 5.806, 11.644], [5.473, 0.509, 11.575], [3.45, 8.221, 9.081], [4.907, 9.695, 5.42], [1.207, 2.343, 10.743], [9.073, 8.654, 8.277], [2.738, 3.691, 12.385], [8.932, 4.927, 16.321], [7.337, 1.028, 13.895], [0.647, 4.954, 10.874], [3.334, 9.588, 12.266], [0.834, 8.638, 12.836], [6.251, 7.15, 10.872], [8.483, 0.696, 12.822], [7.311, 7.987, 15.133], [9.977, 4.858, 9.724], [6.342, 1.71, 7.668], [2.511, 9.424, 8.49], [1.383, 8.343, 5.981], [8.792, 9.553, 12.639], [2.467, 2.821, 7.428], [5.47, 8.047, 7.361], [5.261, 2.635, 6.851], [7.996, 1.207, 11.332], [9.355, 0.16, 6.617], [1.267, 4.969, 6.632], [10.402, 2.577, 6.542], [9.43, 6.233, 9.017], [3.481, 10.419, 5.832], [10.253, 1.352, 8.792], [1.904, 10.47, 9.536], [5.314, 6.61, 9.641], [2.72, 5.62, 6.311], [4.983, 9.706, 12.466], [8.623, 4.237, 10.4], [6.109, 1.754, 9.31], [5.607, 8.298, 11.834], [1.302, 3.679, 11.666], [7.583, 8.795, 6.032], [6.082, 9.27, 6.497], [6.461, 1.632, 10.903], [2.397, 8.853, 13.362], [8.996, 7.691, 9.537], [2.229, 6.995, 5.547], [8.334, 4.148, 13.008], [9.071, 9.065, 6.688], [2.196, 9.582, 5.262], [7.556, 5.054, 15.464], [1.453, 8.596, 7.587], [3.56, 4.339, 5.644], [7.524, 7.825, 10.146], [3.37, 10.364, 7.473], [10.042, 8.091, 10.691], [4.518, 7.212, 8.37], [3.714, 2.834, 6.331], [9.864, 1.239, 13.542], [6.388, 3.179, 11.495], [9.756, 4.614, 13.72], [7.516, 4.357, 11.604], [0.029, 0.112, 11.175], [0.726, 0.977, 10.027], [0.366, 3.325, 18.172], [3.457, 1.497, 5.401], [0.18, 9.79, 21.711], [3.684, 2.016, 21.92], [1.014, 6.12, 19.153], [8.785, 3.339, 20.031], [3.471, 0.84, 17.783], [7.183, 0.544, 23.3], [5.478, 3.325, 20.003], [7.179, 9.79, 21.713], [1.615, 1.851, 15.259], [5.597, 5.825, 19.745], [1.964, 3.54, 20.116], [5.431, 6.95, 23.731], [7.131, 4.573, 19.215], [3.682, 0.542, 23.299], [9.195, 2.037, 18.173], [7.23, 10.267, 19.637], [1.94, 7.521, 18.172], [1.931, 8.381, 22.196], [8.932, 3.134, 22.216], [8.93, 4.508, 23.685], [1.933, 1.694, 23.735], [8.74, 7.556, 18.33], [5.432, 8.38, 22.196], [0.226, 9.956, 19.559], [1.945, 2.12, 18.498], [5.281, 2.034, 18.142], [5.206, 7.368, 18.446], [3.843, 4.598, 19.64], [3.636, 10.045, 19.612], [7.181, 5.8, 23.31], [3.681, 5.801, 23.31], [5.45, 8.641, 20.025], [8.931, 6.949, 23.731], [5.43, 9.755, 23.663], [6.96, 6.523, 17.659], [1.929, 4.508, 23.684], [5.432, 3.132, 22.216], [3.639, 8.748, 18.109], [5.137, 5.458, 14.762], [6.071, 3.795, 17.469], [0.181, 5.8, 23.309], [4.804, 7.322, 16.349], [3.679, 4.54, 21.731], [0.182, 0.544, 23.299], [1.942, 0.723, 19.943], [9.117, 0.661, 19.757], [0.076, 8.529, 18.02], [0.18, 4.542, 21.729], [5.431, 4.509, 23.684], [7.182, 4.542, 21.73], [1.913, 8.658, 20.028], [0.182, 2.019, 21.92], [8.934, 9.753, 23.664], [1.93, 6.95, 23.729], [5.32, 0.64, 19.7], [3.682, 7.264, 21.914], [0.18, 7.263, 21.912], [8.932, 8.379, 22.196], [8.595, 4.086, 17.654], [8.749, 5.93, 19.538], [1.933, 3.133, 22.216], [8.932, 1.692, 23.738], [7.181, 7.263, 21.913], [7.183, 2.018, 21.921], [0.437, 3.658, 13.081], [7.355, 9.127, 17.954], [10.45, 4.635, 19.663], [5.434, 1.693, 23.738], [1.932, 9.755, 23.664], [3.516, 6.21, 18.498], [8.918, 8.669, 20.053], [3.677, 9.789, 21.711], [1.961, 7.156, 16.207], [7.249, 1.478, 18.441], [2.524, 4.818, 15.133], [5.693, 1.269, 16.268], [2.987, 7.368, 13.713], [9.528, 6.407, 16.692], [2.119, 9.644, 14.738], [9.997, 6.183, 13.719], [4.076, 2.572, 14.545], [3.491, 6.395, 15.172], [5.149, 9.898, 14.072], [6.082, 3.322, 15.2], [3.668, 0.556, 15.452], [8.914, 1.546, 16.214], [2.438, 3.296, 14.234], [10.364, 0.905, 15.265], [9.698, 9.717, 15.4], [3.557, 3.319, 18.125], [0.397, 0.79, 17.884], [0.102, 7.729, 15.096], [6.436, 6.6, 15.702], [7.273, 10.173, 15.59]]}, "structure_after_r2SCAN": {"cell_angstrom": [10.5, 10.5, 29.0], "elements": "Si O O O O Si O Si O O O O O O O O Si O O O O Si Si O Si Si Si Si O O O O O O O O O Si O O O Si Si O O O Si O Si Si Si Si O O Si O O O O O O O Si Si O O Si Si O Si O O O O O O O Hf O O O O O O Hf Hf Hf Hf Hf Hf Hf O O Hf Hf Hf Hf Hf Hf Hf Hf Hf Hf O O O O O Hf O O O Hf O O Hf O O O O O O O O O O O O O Hf O O Hf O O O O O Hf O O O O O O O O O O O O O O Ti O Tb Tb O Ti Ti O O O Tb Ti Tb", "tags": "0000011001100101111111111000100010000001101111100111010010010100111111102211121211121211122221211111122122122111212211122212221222112222111221121111111111111111111111", "positions_angstrom": [[9.438, 1.567, 7.398], [3.667, 6.087, 7.557], [10.252, 8.343, 5.777], [7.912, 2.169, 7.551], [0.241, 3.894, 8.679], [10.058, 9.232, 11.818], [9.749, 3.952, 15.171], [0.986, 3.529, 7.306], [6.335, 0.138, 7.312], [6.76, 5.754, 11.607], [5.391, 0.439, 11.508], [3.45, 8.221, 9.081], [4.907, 9.695, 5.42], [1.238, 2.326, 10.695], [9.073, 8.654, 8.277], [2.714, 3.696, 12.344], [8.751, 4.776, 16.142], [7.155, 1.09, 13.781], [0.568, 4.929, 10.883], [3.258, 9.498, 12.239], [0.713, 8.612, 12.781], [6.22, 7.078, 10.827], [8.366, 0.738, 12.773], [7.137, 7.756, 14.923], [9.93, 4.837, 9.703], [6.342, 1.71, 7.668], [2.511, 9.424, 8.49], [1.383, 8.343, 5.981], [8.668, 9.589, 12.597], [2.467, 2.821, 7.428], [5.47, 8.047, 7.361], [5.261, 2.635, 6.851], [7.915, 1.199, 11.26], [9.355, 0.16, 6.617], [1.267, 4.969, 6.632], [10.402, 2.577, 6.542], [9.43, 6.233, 9.017], [3.481, 10.419, 5.832], [10.253, 1.352, 8.792], [1.884, 10.439, 9.55], [5.284, 6.53, 9.609], [2.72, 5.62, 6.311], [4.911, 9.614, 12.378], [8.547, 4.189, 10.294], [6.042, 1.745, 9.283], [5.538, 8.223, 11.751], [1.29, 3.658, 11.618], [7.583, 8.795, 6.032], [6.082, 9.27, 6.497], [6.368, 1.595, 10.866], [2.304, 8.664, 13.258], [8.95, 7.678, 9.517], [2.229, 6.995, 5.547], [8.314, 3.998, 12.877], [9.071, 9.065, 6.688], [2.196, 9.582, 5.262], [7.387, 4.843, 15.267], [1.453, 8.596, 7.587], [3.56, 4.339, 5.644], [7.46, 7.779, 10.076], [3.37, 10.364, 7.473], [9.945, 8.111, 10.69], [4.518, 7.212, 8.37], [3.714, 2.834, 6.331], [9.712, 1.253, 13.536], [6.292, 3.142, 11.459], [9.71, 4.472, 13.613], [7.463, 4.288, 11.521], [-0.024, 0.138, 11.175], [0.717, 0.962, 10.022], [0.124, 3.171, 17.944], [3.457, 1.497, 5.401], [-0.071, 9.631, 21.459], [3.434, 1.857, 21.667], [0.726, 5.992, 18.895], [8.546, 3.182, 19.809], [3.267, 0.687, 17.589], [6.932, 0.384, 23.047], [5.224, 3.169, 19.772], [6.928, 9.63, 21.46], [1.491, 1.681, 15.208], [5.343, 5.663, 19.5], [1.726, 3.376, 19.855], [5.18, 6.791, 23.478], [6.883, 4.433, 18.995], [3.432, 0.383, 23.046], [8.934, 1.907, 18.017], [6.987, 10.099, 19.403], [1.717, 7.354, 17.915], [1.68, 8.222, 21.943], [8.681, 2.975, 21.963], [8.679, 4.349, 23.432], [1.682, 1.534, 23.483], [8.506, 7.388, 18.1], [5.181, 8.221, 21.943], [-0.01, 9.795, 19.292], [1.709, 1.987, 18.222], [5.066, 1.887, 17.947], [4.97, 7.197, 18.208], [3.591, 4.435, 19.402], [3.393, 9.885, 19.357], [6.93, 5.641, 23.057], [3.43, 5.642, 23.057], [5.213, 8.476, 19.771], [8.68, 6.79, 23.478], [5.179, 9.596, 23.41], [6.736, 6.351, 17.443], [1.678, 4.349, 23.432], [5.182, 2.973, 21.964], [3.417, 8.594, 17.834], [4.971, 5.275, 14.493], [5.901, 3.603, 17.251], [-0.07, 5.64, 23.056], [4.589, 7.092, 16.115], [3.429, 4.381, 21.478], [-0.068, 0.384, 23.046], [1.674, 0.567, 19.65], [8.9, 0.491, 19.539], [-0.147, 8.385, 17.733], [-0.07, 4.382, 21.476], [5.18, 4.349, 23.431], [6.931, 4.383, 21.477], [1.675, 8.502, 19.766], [-0.069, 1.859, 21.667], [8.684, 9.594, 23.411], [1.679, 6.79, 23.476], [5.076, 0.47, 19.493], [3.431, 7.105, 21.661], [-0.07, 7.104, 21.659], [8.681, 8.22, 21.943], [8.405, 3.983, 17.496], [8.494, 5.793, 19.338], [1.683, 2.973, 21.963], [8.682, 1.533, 23.485], [6.93, 7.104, 21.66], [6.933, 1.859, 21.668], [0.414, 3.523, 13.013], [7.127, 8.98, 17.695], [10.19, 4.5, 19.415], [5.184, 1.534, 23.485], [1.682, 9.596, 23.411], [3.262, 6.069, 18.309], [8.686, 8.513, 19.797], [3.426, 9.63, 21.458], [1.767, 6.921, 15.977], [7.012, 1.337, 18.305], [2.435, 4.566, 15.117], [5.543, 1.045, 16.126], [2.842, 7.139, 13.455], [9.31, 6.27, 16.486], [2.072, 9.336, 14.696], [9.934, 6.04, 13.589], [3.966, 2.333, 14.373], [3.345, 6.172, 14.944], [5.139, 9.756, 13.976], [6.055, 2.97, 14.941], [3.502, 0.357, 15.34], [8.595, 1.49, 16.058], [2.348, 3.11, 14.146], [10.148, 0.85, 15.286], [9.503, 9.666, 15.264], [3.337, 3.172, 17.875], [0.126, 0.656, 17.576], [-0.062, 7.645, 14.963], [6.24, 6.368, 15.464], [7.08, 9.966, 15.388]]}, "notes_on_the_results": {"known_limit": "Where our DFT code holds a lanthanide's 4f shell in the core, it uses pslibrary's PAW files with an added f projector. That projector was set by agreement with VASP, so a repeat in VASP isn't wholly independent. "}, "run_times": ["melt and quench of 2 cells with the learned potential PET-MAD, 64 runs (166 atoms): 2,041 to 7,983 s each on 4 vCPUs (AMD EPYC, Intel Xeon).", "r²SCAN relaxation in our DFT code, 128 runs (166 atoms): 125 to 1,268 s each on 16 vCPUs (AMD EPYC, Intel Xeon).", "HSE06 single point in our DFT code, 4 runs (166 atoms): 578 to 921 s each on 16 vCPUs (AMD EPYC, Intel Xeon)."]}